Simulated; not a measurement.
{"formula": "NdAuSn", "space_group": "P6_3mc", "property": "surface energy and work function", "of": {"face": "(1 0 -1 2)", "terminations": ["Au, with Sn at 0.52 Å and 2 Nd at 0.84 Å beneath it as cut", "Sn, with Au at 0.52 Å and 2 Nd at 0.61 Å beneath it as cut"]}, "method": {"name": "r²SCAN on a slab", "program": "our DFT code", "known_error": "In our r²SCAN tests, work functions were 0.2 eV too low on average and up to 0.7 (37 faces of 16 crystals), and five elements' mean surface energies within 21% of measurement; compounds' are untested."}, "notes": ["The surface stress is rough: in our test on one face of a metal, it went from 0.8 to 1.9 N/m with the mesh and the thickness.", "The cut breaks 11.2 Nd–Au (3.08 to 3.67 Å), 11.2 Nd–Sn (3.24 to 3.46 Å), 7.5 Au–Sn (2.83 to 3.14 Å) and 3.7 Nd–Nd (3.86 Å) bonds per nm², for the two new faces together.", "The slab's two sides differ, so its energy and stress are their means, and any pair of numbers is in the order of the terminations.", "The slab is bare and stoichiometric. A learned potential (PET-OMat) chose its cut and starting positions, from which r²SCAN relaxed it, with its middle held. A reconstruction may have been missed, and no other thickness was tried.", "The values leave out spin–orbit coupling.", "The remaining notes are on the crystal's structure and ground state.", "Nd is calculated as trivalent, with its 4f electrons held in the core, so their moment and levels are left out. Its PAW file is pslibrary's, regenerated with an added f projector that was set by agreement with VASP.", "The ground state's values with spin–orbit coupling are our DFT code's without it, plus the changes that VASP finds in r²SCAN, since our DFT code can't add it with our PAW files that hold 4f electrons in the core."], "caution": "Some of these results are doubtful; see the notes after them.", "structure": {"cell": {"a": 4.741, "c": 7.71}, "sites": [["Nd", "2a", 0, 0, 0], ["Au", "2b", "1/3", "2/3", 0.1832], ["Sn", "2b", "1/3", "2/3", 0.7753]], "relaxed_in": "r²SCAN", "starting_structure": "a calculated one from the Materials Project", "slab": {"atoms": 30, "thickness_A": 14.1, "surface_cell": {"a": 4.74, "b": 11.26, "gamma": 90.0}}}, "values": {"mean_surface_energy_J_per_m2": 1.0, "work_function_eV": [3.57, 3.94], "mean_tensile_surface_stress_averaged_over_directions_N_per_m": 1.0, "outer_atoms_move_out_from_slab_middle_A": [{"Au": -0.7}, {"Sn": 0.1}]}, "ground_state": {"method": "r²SCAN", "program": "our DFT code", "energy_above_hull_meV_per_atom": 22, "magnetic_order_without_4f_moments": "none"}, "notes_on_the_results": {"notes": ["Relaxing moves Au atoms by up to 1.0 Å, so the values are of a face that has rearranged, and may no longer end as it was cut.", "Another cut of this face gives 1.04 J/m², as the mean of its two sides.", "The remaining notes are on the crystal's structure and ground state.", "The crystal lies 22 meV per atom above another structure of this formula, one built by analogy with a form of SmAuSn, in space group F-43m."]}, "run_times": {"this_property": ["The learned potential PET-OMat, first guess at the structure, which DFT may not use (6 atoms): 10 s on 4 vCPUs (AMD EPYC).", "The learned potential PET-OMat, screening and relaxations of candidate slabs, 3 runs (at most 112 atoms): from 26 s (1 face) to 2.5 min (12 faces) on 16 vCPUs (Intel Xeon), summing to 3.5 min.", "Our DFT code, r²SCAN relaxation in a fixed cell, 6 runs (cell with vacuum): from 15 s (12 atoms, 64 k-points, 4 steps) to 4.6 min (60 atoms, 16 k-points, 6 steps) on 16 vCPUs (AMD EPYC), summing to 9.8 min.", "Our DFT code, r²SCAN single point, 7 runs: from 35 s (12 atoms, 756 k-points) to 4.0 min (60 atoms, 30 k-points, cell with vacuum) on 16 vCPUs (AMD EPYC), summing to 10 min.", "Our DFT code, r²SCAN single point, 4 runs: from 24 s (6 atoms, 1,296 k-points) to 83 s (6 atoms, 1,536 k-points) on 4 vCPUs (AMD EPYC), summing to 3.8 min.", "Together these used 6.5 vCPU-hours.", "These runs were for 6 cuts of its faces together."]}}